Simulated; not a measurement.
{"formula": "Li3Fe(CO3)(PO4)", "space_group": "P2_1/m", "property": "relaxed structure and formation energy", "method": {"name": "r²SCAN+U (U = 2.5 eV on Fe)", "program": "dft", "known_error": "On oxides and halides with a U in our tests, it missed measured formation enthalpies by 0.03 eV per atom and volumes by 1% on average. Its competing phases and elements may have used any of our builds. Put on one zero, their energies agreed within 0.13 meV per atom in nine of ten, but about one magnetic run in fifty ended in another state."}, "notes": ["A learned potential took the relaxation's first steps, and DFT finished it. No distortion of lower symmetry was looked for, except any that an order of spins or orbitals brings, so the crystal may be unstable against one.", "The hull is built from a list of measured and predicted phases of these elements, in the same method. Most of those were relaxed by a learned potential and then loosely by DFT, which in a few left the potential's cell as it was.", "The energies of the metals with a U, and of O₂, F₂ and Cl₂, each have a shift that is fitted to measured formation enthalpies.", "A label such as Li1 counts that element's sites, in the structure's order.", "The formation energy is relative to bcc Li, Fe's fitted energy, graphite, black P (measured enthalpies usually start from red P or else from white P, which lies higher) and O₂'s fitted energy.", "Its gap is called direct or indirect in the zone of the magnetic cell, which is twice as large as the crystal's primitive cell and folds its bands.", "In our tests on oxides, the gap in r²SCAN with a U missed measured ones by 0.5 eV on average, and was about as often too wide as too narrow.", "r²SCAN+U can choose the wrong magnetic order, or give one to a crystal that really has none."], "caution": "Some of these results are doubtful; see the notes after them.", "structure": {"cell": {"a": 4.96, "b": 6.341, "c": 8.498, "beta": 97.09}, "sites": [["Li", "2e", 0.1964, 0.25, 0.1035], ["Li", "4f", 0.2715, 0.5146, 0.7277], ["Fe", "2e", 0.7872, 0.25, 0.6697], ["C", "2e", 0.6623, 0.25, 0.9629], ["P", "2e", 0.2677, 0.25, 0.4086], ["O", "2e", 0.1683, 0.25, 0.5707], ["O", "2e", 0.4795, 0.25, 0.8396], ["O", "2e", 0.5821, 0.25, 0.4285], ["O", "2e", 0.592, 0.25, 0.1036], ["O", "2e", 0.9115, 0.25, 0.9388], ["O", "4f", 0.1574, 0.0616, 0.3036]], "relaxed_in": "r²SCAN+U (U = 2.5 eV on Fe)", "before_relaxation": {"source": "a calculated one from the Materials Project", "space_group": "P2_1/m", "cell": {"a": 5.039, "b": 6.45, "c": 8.567, "beta": 96.79}, "sites": [["Li", "2e", 0.2026, 0.25, 0.1045], ["Li", "4f", 0.2706, 0.5165, 0.7259], ["Fe", "2e", 0.7886, 0.25, 0.6701], ["C", "2e", 0.6686, 0.25, 0.9635], ["P", "2e", 0.2696, 0.25, 0.4112], ["O", "2e", 0.1708, 0.25, 0.5739], ["O", "2e", 0.4854, 0.25, 0.8414], ["O", "2e", 0.5816, 0.25, 0.4306], ["O", "2e", 0.6008, 0.25, 0.1051], ["O", "2e", 0.9161, 0.25, 0.9373], ["O", "4f", 0.1609, 0.0628, 0.3068]]}}, "values": {"formation_energy_eV_per_atom": -2.206, "energy_above_hull_meV_per_atom": 51, "band_gap_eV": 3.52, "gap_is_direct": true, "least_direct_gap_eV": 3.52, "density_g_per_cm3": 2.9, "volume_Å3_per_atom": 10.2, "magnetic_order": "antiferromagnetic", "kind_of_order_is_decided_in_this_method": true, "net_moment_μB_per_formula_unit": 0.0, "dimensions_of_bonding": 3, "is_polar": false, "nearest_neighbours_Å": {"C–O": 1.28, "P–O": 1.52, "Li–O": 1.86, "Fe–O": 2.0}, "neighbours": {"Li1": "4 O (1 at 1.86, 1 at 1.96 and 2 at 2.11 Å) [LiO₄, with angles of 69, 101, 118 and 132°; 1 more O at 2.79 Å]", "Li2": "5 O at 2.12 to 2.18 Å [distorted LiO₅ trigonal bipyramid]", "Fe": "6 O at 2.00 to 2.29 Å [FeO₆ octahedron, uneven bonds, angles 58 to 109°]", "C": "3 O (1 at 1.28, 1 at 1.29 and 1 at 1.30 Å)", "P": "4 O (1 at 1.52 and 3 at 1.55 Å)", "O1, O3 and O6": "1 P at 1.52 to 1.55 Å, 1 Fe at 2.00 to 2.17 Å and 2 Li at 2.11 to 2.18 Å", "O2": "1 C at 1.30 Å, 2 Li at 2.13 Å and 1 Fe at 2.23 Å", "O4": "1 C at 1.29 Å and 3 Li (1 at 1.96 and 2 at 2.12 Å)", "O5": "1 C at 1.28 Å, 1 Li at 1.86 Å and 1 Fe at 2.29 Å"}, "shortest_distances_of_other_pairs_Å": {"Li–Fe": 2.92, "Li–Li": 2.99}, "lowest_mixture_of_other_formulas": [{"formula": "Li3PO4", "space_group": "Pmn2_1", "share_of_atoms": 0.615, "formation_energy_eV_per_atom": -2.662, "structure_is_from": "the Materials Project"}, {"formula": "FeCO3", "space_group": "C2/c", "share_of_atoms": 0.385, "formation_energy_eV_per_atom": -1.61, "structure_is_from": "the Materials Project"}], "energy_above_that_mixture_meV_per_atom": 51}, "notes_on_the_results": {"notes": ["Through its 4 O, Li1 shares an edge with 1 P, and corners with 4 Li (Li–O–Li 100 to 104°), 3 Fe and 2 C. Through its 5 O, Li2 shares edges with 2 Li and 1 Fe, and corners with 2 Li (Li–O–Li 100 to 104°), 2 Fe, 2 C and 3 P. Through its 6 O, Fe shares edges with 2 Li and 1 C, and corners with 7 Li and 4 P. Through its 3 O, C shares an edge with 1 Fe, and corners with 6 Li. Through its 4 O, P shares an edge with 1 Li, and corners with 6 Li and 4 Fe.", "No other structure of this formula was found to lie lower.", "Occupations of the d shells' natural orbitals, out of 1 for each spin, with U = 2.5 eV on Fe: Fe, majority 1.00 × 4, 0.99 and minority 0.99, 0.12, 0.07, 0.03 × 2.", "The electrons with a U may settle in several states, and this is the lowest that a search found in this cell."]}, "run_times": {"relaxation_and_ground_state": ["The learned potential PET-OMat, first guess at the structure, which DFT may not use (26 atoms): 8 s on 4 vCPUs (AMD EPYC).", "r²SCAN+U single point, 6 runs (26 atoms, 36 k-points): from 11 s (light settings) to 31 s (spin-polarised) on 4 vCPUs (Intel Xeon), summing to 2.2 min.", "r²SCAN+U single point, 16 runs (spin-polarised): from 6 s (26 atoms, 40 k-points, light settings) to 59 s (52 atoms, 80 k-points) on 16 vCPUs, summing to 4.5 min.", "r²SCAN+U search for the lowest filling of the orbitals (26 atoms, 12 k-points, spin-polarised, light settings): 2.2 min on 4 vCPUs (Intel Xeon).", "r²SCAN+U search for the lowest filling of the orbitals (52 atoms, 6 k-points, spin-polarised, light settings): 12 s on 16 vCPUs (Intel Xeon).", "r²SCAN+U relaxation (26 atoms, 36 k-points, spin-polarised, 7 steps): 16 s on 16 vCPUs (Intel Xeon).", "r²SCAN+U single point with band energies, 2 runs (52 atoms, 80 k-points, spin-polarised): 67 s (bands at 22 k-points) and 69 s (bands at 85 k-points) on 16 vCPUs.", "Together these used 2.2 vCPU-hours."]}}